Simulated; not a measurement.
{"formula": "Zr4AgZn", "space_group": "P4/mmm", "property": "electric field gradients and quadrupole couplings", "method": {"name": "r²SCAN", "program": "dft", "known_error": "In our tests on 74 crystals, 83 quadrupole couplings of various elements lay typically 10% from the measured ones, and within 25% four times in five, though small ones can be far off."}, "notes": ["The gradients are for atoms at rest. Vzz is the tensor's principal value of largest size. A coupling is the size of eQVzz/h, for the isotope's tabulated quadrupole moment Q (Stone, IAEA, INDC(NDS)-0833, 2021). A site's number counts its element's sites in the structure's order."], "caution": "Some of these results are doubtful; see the notes after them.", "structure": {"cell": {"a": 3.276, "c": 11.637}, "sites": [["Zr", "2g", 0, 0, 0.3491], ["Zr", "2h", 0.5, 0.5, 0.1679], ["Ag", "1a", 0, 0, 0], ["Zn", "1d", 0.5, 0.5, 0.5]], "relaxed_in": "r²SCAN", "starting_structure": "a calculated one from the Alexandria database"}, "values": {"sites": {"Zr1": {"Vzz_1e21_V_per_m2": 0.13, "asymmetry": 0.0, "isotope": "91Zr", "quadrupole_coupling_size_MHz": 0.547, "highest_NQR_line_MHz": 0.164}, "Zr2": {"Vzz_1e21_V_per_m2": 0.23, "asymmetry": 0.0, "isotope": "91Zr", "quadrupole_coupling_size_MHz": 0.963, "highest_NQR_line_MHz": 0.289}, "Ag": {"Vzz_1e21_V_per_m2": -6.05, "asymmetry": 0.0}, "Zn": {"Vzz_1e21_V_per_m2": -0.88, "asymmetry": 0.0, "Vzz_axis": "along c", "isotope": "67Zn", "quadrupole_coupling_size_MHz": 2.59, "highest_NQR_line_MHz": 0.778}}}, "ground_state": {"method": "r²SCAN", "program": "dft", "energy_above_hull_meV_per_atom": 5, "magnetic_order": "none"}, "notes_on_the_results": {"notes": ["At Zr1, Zr2 and Ag, a coarser mesh of k-points may change the gradient by up to a quarter, or by 0.04 × 10²¹ V/m² where it is small."]}, "run_times": {"this_property": ["r²SCAN single point with electric field gradients (6 atoms, 3,240 k-points): 13 s on 16 vCPUs (AMD EPYC).", "r²SCAN single point with electric field gradients (6 atoms, 1,536 k-points): 19 s on 4 vCPUs (AMD EPYC).", "Together these used 4.7 vCPU-minutes."]}}